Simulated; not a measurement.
{"formula": "Cs2KInH6", "space_group": "Fm-3m", "property": "electric field gradients and quadrupole couplings", "method": {"name": "r²SCAN", "program": "dft", "known_error": "In our tests on 74 crystals, 83 quadrupole couplings of various elements lay typically 10% from the measured ones, and within 25% four times in five, though small ones can be far off."}, "notes": ["The gradients are for atoms at rest. Vzz is the tensor's principal value of largest size. A coupling is the size of eQVzz/h, for the isotope's tabulated quadrupole moment Q (Stone, IAEA, INDC(NDS)-0833, 2021).", "Spin–orbit coupling is left out, which can move the gradients at and beside In. In our tests it moved some heavy elements' by next to nothing, and Bi's in Bi₂Se₃ by over half.", "Our tests had no ²H.", "The remaining notes are on the crystal's structure and ground state.", "The gap in r²SCAN is typically 20 to 30% too narrow, by our tests."], "values": {"sites": {"Cs": {"Vzz_1e21_V_per_m2": 0.0}, "K": {"Vzz_1e21_V_per_m2": 0.0}, "In": {"Vzz_1e21_V_per_m2": 0.0}, "H": {"Vzz_1e21_V_per_m2": 0.45, "asymmetry": 0.0, "Vzz_axis": "along ⟨100⟩ (towards a neighbouring In)", "isotope": "2H", "quadrupole_coupling_size_MHz": 0.031, "highest_NQR_line_MHz": 0.023}}}, "structure": {"cell": {"a": 9.163}, "sites": [["Cs", "8c", 0.25, 0.25, 0.25], ["K", "4a", 0, 0, 0], ["In", "4b", 0.5, 0.5, 0.5], ["H", "24e", 0.2859, 0, 0]], "relaxed_in": "r²SCAN", "starting_structure": "a calculated one from the Alexandria database"}, "ground_state": {"method": "r²SCAN", "program": "dft", "energy_above_hull_meV_per_atom": 0, "magnetic_order": "none"}, "notes_on_the_results": {"notes": ["Among the atoms of H, Vzz lies along 3 different directions."]}, "run_times": {"this_property": ["r²SCAN single point with electric field gradients (10 atoms, 6×6×6 k-mesh): 6 s on 4 vCPUs (Intel Xeon)."]}}